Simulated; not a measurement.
{"formula": "CsMgAsCl6", "space_group": "P312", "property": "electric field gradients and quadrupole couplings", "method": {"name": "r²SCAN+rVV10", "program": "dft", "known_error": "In our tests on 74 crystals, 83 quadrupole couplings of various elements lay typically 10% from the measured ones, and within 25% four times in five, though small ones can be far off."}, "notes": ["The gradients are for atoms at rest. Vzz is the tensor's principal value of largest size. A coupling is the size of eQVzz/h, for the isotope's tabulated quadrupole moment Q (Stone, IAEA, INDC(NDS)-0833, 2021).", "The remaining notes are on the crystal's structure and ground state.", "The gap of a halide in r²SCAN+rVV10 is typically 25 to 35% too narrow, by our tests."], "structure": {"cell": {"a": 6.45, "c": 7.801}, "sites": [["Cs", "1a", 0, 0, 0], ["Mg", "1d", "1/3", "2/3", 0.5], ["As", "1f", "2/3", "1/3", 0.5], ["Cl", "6l", 0.3668, -0.0007, 0.6834]], "relaxed_in": "r²SCAN+rVV10", "starting_structure": "a calculated one from the Alexandria database"}, "values": {"sites": {"Cs": {"Vzz_1e21_V_per_m2": -7.8, "asymmetry": 0.0, "isotope": "133Cs", "quadrupole_coupling_size_MHz": 0.647, "highest_NQR_line_MHz": 0.139}, "Mg": {"Vzz_1e21_V_per_m2": 0.043, "asymmetry": 0.0, "isotope": "25Mg", "quadrupole_coupling_size_MHz": 0.208, "highest_NQR_line_MHz": 0.062}, "As": {"Vzz_1e21_V_per_m2": -0.27, "asymmetry": 0.0, "isotope": "75As", "quadrupole_coupling_size_MHz": 2.01, "highest_NQR_line_MHz": 1.01}, "Cl": {"Vzz_1e21_V_per_m2": 11.6, "asymmetry": 0.62, "Vzz_axis": "towards a neighbouring As", "isotope": "35Cl", "quadrupole_coupling_size_MHz": 22.9, "highest_NQR_line_MHz": 12.1}}}, "ground_state": {"method": "r²SCAN+rVV10", "program": "dft", "energy_above_hull_meV_per_atom": 75, "magnetic_order": "none"}, "notes_on_the_results": {"notes": ["By Löwdin's projections, Cl's p orbital along the axis of Vzz holds 1.67 electrons, and the two across it 1.92 each on average. These counts move charge from anions to cations, so they compare only between sites with like neighbours, and to about 0.03 electron. In our tests such counts followed large changes of a gradient, but not always those of about 10%."]}, "run_times": {"this_property": ["r²SCAN+rVV10 single point with electric field gradients (9 atoms, 180 k-points): 29 s on 4 vCPUs (Intel Xeon).", "r²SCAN+rVV10 single point (9 atoms, 180 k-points): 48 s on 4 vCPUs (Intel Xeon).", "Together these used 5.1 vCPU-minutes."]}}